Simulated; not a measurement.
{"formula": "LaAlWO6", "space_group": "P312", "property": "Seebeck coefficient against doping and temperature", "of": {"carriers": "holes"}, "method": {"name": "Boltzmann equation at a constant relaxation time, on r²SCAN's bands with spin–orbit coupling", "program": "The DFT code and BoltzTraP2 26.3.1", "known_error": "In our only tests with gaps over 1 eV in r²SCAN, on three oxides and TiCoSb, whose gaps reach 2.2 eV, it fell short of all 14 measured coefficients, typically by a third."}, "notes": ["BoltzTraP2 interpolated the bands from 137 k-points that symmetry leaves distinct, and misses further points near the edges by about 2 meV.", "Each mass is that of one parabolic band with as many holes and the same conductivity or Seebeck coefficient.", "The values without an axis are for grains of all orientations side by side.", "While one sign of carrier conducts, the coefficient depends on how the relaxation time changes with energy, and not on its length. The second set of values has scattering in proportion to the density of states, which in doped crystals missed measurements by more, nearly always falling short, and sometimes had the wrong sign.", "Doping only moves the Fermi level in the static crystal's bands, which is crude at 10²¹ per cm³. Phonon drag and polarons are left out, and whether the crystal can be so doped or so heated isn't calculated.", "The remaining notes are on the crystal's structure and ground state.", "In a wide-gap oxide of Ti, V, Nb, Ta, Mo or W, the gap in r²SCAN is typically 0 to 15% below the measured edge of absorption, by our tests."], "caution": "Some of these results are doubtful; see the notes after them.", "structure": {"cell": {"a": 5.065, "c": 5.185}, "sites": [["La", "1a", 0, 0, 0], ["Al", "1d", "1/3", "2/3", 0.5], ["W", "1f", "2/3", "1/3", 0.5], ["O", "6l", 0.002, 0.3804, 0.7057]], "relaxed_in": "r²SCAN", "starting_structure": "a calculated one from the Alexandria database"}, "values": {"net_doping_per_cm3": [1e+18, 1e+19, 1e+20, 1e+21], "seebeck_coefficient_microvolt_per_K": {"300 K": [706, 508, 315, 148], "600 K": [820, 622, 425, 235], "900 K": [875, 677, 479, 284]}, "seebeck_coefficient_with_scattering_by_density_of_states_microvolt_per_K": {"300 K": [594, 397, 208, 60], "600 K": [726, 528, 331, 150], "900 K": [799, 601, 403, 214]}, "seebeck_coefficient_by_axis_microvolt_per_K": {"a": {"300 K": [695, 497, 304, 133], "600 K": [826, 628, 431, 246], "900 K": [894, 696, 499, 306]}, "c": {"300 K": [713, 515, 322, 156], "600 K": [817, 619, 421, 229], "900 K": [862, 664, 466, 270]}}, "conductivity_over_relaxation_time_1e18_per_ohm_m_s": {"300 K": [0.0086, 0.086, 0.84, 7.0], "600 K": [0.0055, 0.055, 0.55, 5.1], "900 K": [0.0043, 0.043, 0.43, 4.1]}, "conductivity_over_relaxation_time_by_axis_1e18_per_ohm_m_s": {"a": {"300 K": [0.005, 0.049, 0.48, 3.8], "600 K": [0.003, 0.03, 0.3, 2.8], "900 K": [0.0025, 0.025, 0.25, 2.4]}, "c": {"300 K": [0.016, 0.16, 1.5, 13], "600 K": [0.011, 0.11, 1.0, 9.7], "900 K": [0.0078, 0.078, 0.78, 7.4]}}, "fermi_level_below_the_valence_band_top_eV": {"300 K": [-0.14, -0.08, -0.02, 0.06], "600 K": [-0.36, -0.24, -0.12, 0.0], "900 K": [-0.61, -0.43, -0.25, -0.07]}, "conductivity_mass_in_electron_masses": {"300 K": [3.3, 3.3, 3.4, 4.0], "600 K": [5.1, 5.1, 5.1, 5.6], "900 K": [6.6, 6.6, 6.6, 6.9]}, "seebeck_mass_in_electron_masses": {"300 K": [5.2, 5.2, 5.3, 6.0], "600 K": [6.3, 6.3, 6.3, 6.5], "900 K": [6.4, 6.4, 6.4, 6.4]}, "highest_power_factor_over_relaxation_time_1e10_W_per_m_K2_s": {"300 K": 15, "600 K": 28, "900 K": 33}, "doping_at_that_power_factor_per_cm3": {"300 K": 1e+21, "600 K": 1e+21, "900 K": 1e+21}, "seebeck_coefficient_at_that_power_factor_microvolt_per_K": {"300 K": 148, "600 K": 235, "900 K": 284}, "gap_of_these_bands_eV": 3.47}, "ground_state": {"method": "r²SCAN", "program": "dft", "energy_above_hull_meV_per_atom": 41, "magnetic_order": "none"}, "notes_on_the_results": {"notes": ["The bands have a gap of 3.47 eV, against a gap of 3.54 eV without spin–orbit coupling. r²SCAN puts empty f bands too low and filled ones too high, so these results would be unreliable if the narrow f bands of La lay near a band edge, which this calculation doesn't tell.", "Within 0.3 eV of their top, the valence bands have maxima at Γ (one valley), at a point near k = (0.32, 0, 0) (6 valleys, in one spin–orbit branch, 0.08 eV lower), at a point near k = (0.33, 0.33, 0.13) (2 valleys, in one spin–orbit branch, 0.09 eV lower), at L (3 valleys, 0.13 eV lower) and further off at other points. Here k is in the reciprocal axes of the conventional cell. Valleys with a barrier of under 15 meV between them count as one. Where the coupling parts the spins, a valley that is named for a point may lie beside it.", "The highest power factor is sought among the dopings of 10¹⁷ to 10²¹ per cm³ that give the coefficient the carriers' own sign, and leave the Fermi level within 0.5 eV of the gap. At 300, 600 and 900 K it is still rising at one of those limits."]}, "run_times": {"this_property": ["r²SCAN+SOC single point with band energies, 2 runs (9 atoms, 96 k-points): 12 s (bands at 55 k-points) and 17 s (bands at 114 k-points) on 16 vCPUs (AMD EPYC).", "BoltzTraP2, band interpolation and Boltzmann transport (9 atoms, 22 bands, 137 irreducible k-points): 13 s on 4 vCPUs (Intel Xeon).", "BoltzTraP2, band interpolation and search for valleys (9 atoms, 22 bands, 137 irreducible k-points): 2 s on 4 vCPUs (Intel Xeon).", "Together these used 8.7 vCPU-minutes."]}}